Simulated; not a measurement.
{"formula": "CaIn2O4", "space_group": "Fd-3m", "property": "point defect", "of": {"defect": "Cl on O's site"}, "method": {"name": "HSE06 supercell at one k-point, with the atoms held where r²SCAN left them after a search in PBEsol, and corrected for its size", "program": "VASP 6.6.1, with our DFT code for the band gap and the permittivities, and pydefect 0.10.1 for the correction", "known_error": "Twenty donors' levels were 0.13 eV from measured ones on average, but the eight deeper than 0.1 eV were 0.3 off and the worst 1.2."}, "notes": ["Charges from +1 to −1 were calculated, in a supercell of 84 atoms whose images lie 11.4 Å apart. There, at one mean-value k-point, away from Γ, VASP relaxed ten defect structures with PBEsol, and then, with r²SCAN, the best at each charge that the defect held. A relaxation stops, often at its first step in the second functional, once it is predicted to gain under 4 meV more in the first or 8 meV in the second, and that gain is counted. One that runs out of steps may have up to 50 meV left. The size correction (after Kumagai and Oba) uses a static permittivity of 9.3.", "Only the nearest neighbours are listed, so longer bonds may be left out.", "The remaining notes are on the crystal's structure and ground state.", "The gap in r²SCAN is typically 20 to 30% too narrow, by our tests."], "caution": "Some of these results are doubtful; see the notes after them.", "structure": {"origin_choice": 2, "cell": {"a": 9.28}, "sites": [["Ca", "8a", 0.125, 0.125, 0.125], ["In", "16d", 0.5, 0.5, 0.5], ["O", "32e", 0.264, 0.264, 0.264]], "relaxed_in": "r²SCAN", "starting_structure": "a calculated one from the Materials Project"}, "values": {"host_band_gap_eV": 3.56, "stable_charges": [1, 0], "transition_levels": [{"charges": "+1/0", "above_valence_band_eV": 3.51, "below_conduction_band_eV": 0.05, "kind": "shallow donor"}]}, "ground_state": {"method": "r²SCAN", "program": "our DFT code", "energy_above_hull_meV_per_atom": 16, "magnetic_order": "none"}, "notes_on_the_results": {"notes": ["VASP then ran HSE06 on two of the defect's structures and on the perfect cell, with the atoms held. Those are the states that were stable in r²SCAN or might become so, and the hybrid hasn't tested any other charge. The valence-band top is the perfect cell's highest level, moved by r²SCAN's step from its k-point to the true top, and the gap of 3.6 eV is HSE06's by our DFT code.", "As the Fermi level rises through the gap, the defect's charge goes from +1 to 0. (+1/0) is shallow: no deeper state of its electron was found, and a hydrogen-like model with a calculated band mass of 0.32 free-electron masses binds it by roughly 0.05 eV. No negative state was found to be stable in the gap.", "Counting from the valence-band top, the study from r²SCAN's energies, in the same gap, has (+1/0) shallow, about 0.05 eV from the conduction-band bottom by a hydrogen-like model.", "At a charge of +1, it has 3 In at 2.64 to 2.69 Å and 1 Ca at 2.71 Å, where O had 3 In at 2.20 Å and 1 Ca at 2.23 Å, and lies 0.6 Å off the site, and one Ca atom has moved 1.1 Å away from the defect's site.", "In HSE06 some of the charge is in a band at a charge of 0, so that state is left out.", "At a charge of −1 the extra electrons spread widely from each of the search's usual starting structures that settled in PBEsol, whose conduction band lies too low. So three distorted starting structures were relaxed again at a k-point where that band lies 0.86 eV higher. The lowest structure that kept those electrons localised was relaxed in r²SCAN at the usual k-point, and kept them there too.", "These further numbers aren't settled. A state at a charge of 0 isn't counted, since some of the charge is in a band. If it is counted, then by HSE06's own states, at +1 and 0, (+1/0) lies 0.46 eV inside the conduction band. The energy of so spread an electron depends on the cell. At its one k-point, the perfect crystal's lowest empty level lies 0.72 eV above the conduction-band bottom, and the electron gains up to 0.11 eV by exchange with itself.", "A shallow level's depth isn't the hybrid's own, since the model takes its mass and permittivity from the study in r²SCAN. HSE06 often makes so wide a gap too narrow, by a few tenths of an eV or, in the widest, by over 2 eV, so levels may lie further from one edge or both than is given, and one just inside the true gap may be missed.", "The remaining notes are on the crystal's structure and ground state.", "The crystal lies 16 meV per atom above another structure of this formula, one built by analogy with a form of SrIn₂O₄, in space group Pnma."]}, "run_times": {"this_property": ["Our DFT code, r²SCAN single point (14 atoms, 4×4×4 k-mesh): 6 s on 4 vCPUs (Intel Xeon).", "Our DFT code, HSE06 single point with band energies (14 atoms, 4×4×4 k-mesh, bands at 1 k-point): 21 s on 16 vCPUs (Intel Xeon).", "Our DFT code, r²SCAN single point with band energies (14 atoms, 5×5×5 k-mesh, bands at 4 k-points): 4 s on 4 vCPUs (Intel Xeon 6975P-C).", "Our DFT code, r²SCAN DFPT Γ-point phonons, permittivity and Born charges with their ground state (14 atoms, 4×4×4 k-mesh, further k-points of its own for the field's response): 55 s on 4 vCPUs (Intel Xeon 6975P-C).", "pydefect, finite-size charge corrections, 13 runs: 2 to 4 s each on 4 vCPUs (AMD EPYC), summing to 37 s.", "Its runs, timed or not, include those on the perfect crystal, and the semilocal search for the defect's structures."]}}